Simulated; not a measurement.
{"formula": "Li5TcO5", "space_group": "C2/m", "property": "altermagnetism and spin splitting", "method": {"name": "r²SCAN", "program": "dft", "known_error": "Its classing of a given order agreed with a second analysis for all 137 antiferromagnets in our tests, so it is as sure as the calculated order and structure."}, "notes": ["The remaining notes are on the crystal's structure and ground state.", "r²SCAN can choose the wrong magnetic order, or give one to a crystal that really has none."], "caution": "The crystal's structure or ground state is in some doubt; see the notes after the results.", "structure": {"cell": {"a": 9.515, "b": 3.958, "c": 5.7, "beta": 108.63}, "sites": [["Li", "2a", 0, 0, 0], ["Li", "4i", 0.2944, 0, 0.1618], ["Li", "4i", 0.3129, 0, 0.6367], ["Tc", "2c", 0, 0, 0.5], ["O", "2d", 0, 0.5, 0.5], ["O", "4i", 0.1465, 0, 0.3269], ["O", "4i", 0.1557, 0, 0.8178]], "relaxed_in": "r²SCAN", "starting_structure": "a calculated one from the Alexandria database"}, "values": {"is_altermagnet": false, "largest_spin_moment_within_a_sphere_μB": 1.02}, "ground_state": {"method": "r²SCAN", "program": "dft", "energy_above_hull_meV_per_atom": 13, "magnetic_order": "antiferromagnetic"}, "notes_on_the_results": {"notes": ["In the calculated order, spins are opposed in all of the Tc–Tc pairs at 3.96 Å and in half at 5.15 Å. The real crystal's pattern can be another.", "It isn't an altermagnet, since a translation takes one spin's atoms to the other's, which makes the two spins' bands the same at every k-point. None of the orders that were searched is one.", "The remaining notes are on the crystal's structure and ground state.", "Against the structure on which the magnetic orders were first compared, the lowest one's relaxation strains the crystal by up to 2.2% and shifts atoms by up to 0.07 Å.", "Without a U, the gap in r²SCAN of a compound with moments on an open d shell can be several times too narrow."]}}